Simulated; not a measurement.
{"series": "Re adatoms on Si(111), with different endings", "what_changes": "the surface's ending", "about": "These values are gathered from the members' own records, and the series may have further members that aren't given here. A pair of members is compared in the methods that have both. The methods disagree on it if two put it in opposite orders, each by more than any stated margin, and it's otherwise too close to tell if one is within that margin. Signs are counted likewise. A percentage is null where the mean size is within the margin. Agreement between methods doesn't show that they're right.", "quantities": [{"quantity": "adsorption energy, in eV", "methods_and_checks": ["Plane-wave PAW in the DFT code. Sites and paths were searched on a learned potential that was corrected to each member's first method, and were converged in every semilocal one, while any hybrid's values are single points. An adsorption energy is from the clean slab and the free atom, and is negative where the atom binds. Against 26 measured adsorption energies of metal atoms, nearly all on metals, r²SCAN+rVV10's median error is 26% (0.53 eV; always guessing the measured median gives 15%), and it binds too strongly in 21. That misses our mark of 10%."], "members": [{"member": "Si(111), with one Cl on each top Si atom", "note": "Its own record lists a doubt.", "r²SCAN+rVV10": -3.847, "rev-vdW-DF2": -3.943, "PBEsol": -5.164, "HSE06+D3(BJ)": -3.446}, {"member": "Si(111), with one F on each top Si atom", "note": "Its own record lists a doubt, and the adatom is only metastable on the surface. A rearranged structure has an adsorption energy of -4.80 eV in r²SCAN+rVV10.", "r²SCAN+rVV10": -3.805, "rev-vdW-DF2": -4.079, "PBEsol": -5.041, "HSE06+D3(BJ)": -3.166}, {"member": "Si(111), with one H on each top Si atom", "note": "Its own record lists a doubt, and the adatom is only metastable on the surface. A rearranged structure has an adsorption energy of -4.52 eV in r²SCAN+rVV10. Its lowest site has opened a bond of the surface's caps.", "r²SCAN+rVV10": -4.092, "rev-vdW-DF2": -4.234, "HSE06+D3(BJ)": -3.62}], "agreement": {"margin": 0.02, "all methods": {"on_each_member's_sign": {"agree": 3, "disagree": 0}, "on_each_pair's_order": {"agree": 2, "disagree": 1}}, "rev-vdW-DF2 against r²SCAN+rVV10": {"on_each_member's_sign": {"agree": 3, "disagree": 0}, "on_each_pair's_order": {"agree": 2, "disagree": 1}, "mean_difference": -0.171, "mean_absolute_difference_as_percent_of_the_mean_size": 4.4, "mean_absolute_difference_in_changes_between_members_as_percent_of_their_mean_size": 62.0}, "HSE06+D3(BJ) against r²SCAN+rVV10": {"on_each_member's_sign": {"agree": 3, "disagree": 0}, "on_each_pair's_order": {"agree": 3, "disagree": 0}, "mean_difference": 0.504, "mean_absolute_difference_as_percent_of_the_mean_size": 12.9, "mean_absolute_difference_in_changes_between_members_as_percent_of_their_mean_size": 82.9}, "PBEsol against r²SCAN+rVV10": {"on_each_member's_sign": {"agree": 2, "disagree": 0}, "on_each_pair's_order": {"agree": 1, "disagree": 0}, "mean_difference": -1.28, "mean_absolute_difference_as_percent_of_the_mean_size": 33.4, "mean_absolute_difference_in_changes_between_members_as_percent_of_their_mean_size": 192.9}}}]}